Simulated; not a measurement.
{"formula": "Ca4Pd2Cu", "space_group": "Cm", "property": "relaxed structure and formation energy", "method": {"name": "r²SCAN", "program": "dft", "known_error": "On alloys and other crystals with few anions or none in our tests, it missed measured formation enthalpies by 0.05 eV per atom and volumes by 1.5% on average. Its competing phases and elements may have used any of our builds. Put on one zero, their energies agreed within 0.13 meV per atom in nine of ten, but about one magnetic run in fifty ended in another state."}, "notes": ["A learned potential took the relaxation's first steps, and DFT finished it. No distortion of lower symmetry was looked for, except any that an order of spins or orbitals brings, so the crystal may be unstable against one.", "The hull is built from a list of measured and predicted phases of these elements, in the same method. Most of those were relaxed by a learned potential and then loosely by DFT, which in a few left the potential's cell as it was.", "In our tests the cohesive energies of 22 transition metals missed by 0.4 eV per atom on average, and a compound carries its elements' errors in proportion.", "The states at the Fermi level are averaged over about 0.1 eV.", "A label such as Ca1 counts that element's sites, in the structure's order.", "The formation energy is relative to fcc Ca, fcc Pd (ferromagnetic in r²SCAN, unlike the real metal; the moments lower that metal by about 10 meV per Pd atom) and fcc Cu.", "Our list of phases has no other structure of this formula, so none was compared."], "values": {"formation_energy_eV_per_atom": -0.421, "energy_above_hull_meV_per_atom": 60, "cohesive_energy_eV_per_atom": 3.34, "band_gap_eV": 0.0, "states_at_fermi_level_per_eV_per_atom": 0.38, "unenhanced_sommerfeld_coefficient_mJ_per_K2_per_mol_of_atoms": 0.9, "density_g_per_cm3": 3.92, "volume_Å3_per_atom": 26.44, "magnetic_order": "none", "dimensions_of_bonding": 3, "is_polar": true, "nearest_neighbours_Å": {"Pd–Cu": 2.6, "Pd–Pd": 2.82, "Ca–Pd": 2.91, "Ca–Cu": 2.96}, "neighbours": {"Ca1 and Ca2": "2 Cu at 2.96 to 3.16 Å, 3 Pd at 2.97 to 3.04 Å and 8 Ca at 3.68 to 3.89 Å", "Ca3": "4 Pd (1 at 3.02 and 3 at 3.03 Å) and 1 Cu at 3.14 Å", "Ca4": "4 Pd (1 at 2.99, 2 at 3.04 and 1 at 3.07 Å), 1 Cu at 3.21 Å and 8 Ca at 3.62 to 3.96 Å", "Ca5": "4 Pd at 2.99 to 3.08 Å, 2 Cu at 3.03 and 3.08 Å and 8 Ca at 3.64 to 3.94 Å", "Ca6": "3 Pd (1 at 2.91 and 2 at 2.96 Å), 2 Cu at 2.96 and 3.05 Å and 8 Ca at 3.62 to 3.95 Å", "Pd1": "2 Pd at 2.82 Å and 7 Ca (2 at 2.96, 2 at 2.99 and 3 at 3.02 Å)", "Pd2": "7 Ca at 2.91 to 3.07 Å", "Pd3": "1 Cu at 2.60 Å, 1 Pd at 2.82 Å and 7 Ca at 2.96 to 3.08 Å", "Cu1": "7 Ca at 2.96 to 3.16 Å", "Cu2": "2 Pd at 2.60 Å (109° apart) and 7 Ca at 2.96 to 3.21 Å"}, "shortest_distances_of_other_pairs_Å": {"Cu–Cu": 3.86}, "lowest_mixture_of_other_formulas": [{"formula": "Ca7Pd3", "space_group": "Pnma", "share_of_atoms": 0.457, "formation_energy_eV_per_atom": -0.503, "structure_is_by_analogy": true}, {"formula": "Ca3Pd2", "space_group": "R-3", "share_of_atoms": 0.371, "formation_energy_eV_per_atom": -0.621, "structure_is_from": "the Materials Project"}, {"formula": "CaCu5", "space_group": "P6/mmm", "share_of_atoms": 0.171, "formation_energy_eV_per_atom": -0.115, "structure_is_from": "the Materials Project"}], "energy_above_that_mixture_meV_per_atom": 60}, "structure": {"cell": {"a": 11.514, "b": 8.769, "c": 7.777, "beta": 109.47}, "sites": [["Ca", "2a", 0, 0, 0], ["Ca", "2a", 0.0055, 0, 0.5034], ["Ca", "2a", 0.4899, 0, 0.9903], ["Ca", "2a", 0.4992, 0, 0.5035], ["Ca", "4b", 0.2181, 0.2437, 0.8591], ["Ca", "4b", 0.2332, 0.2494, 0.36], ["Pd", "2a", 0.2808, 0, 0.6303], ["Pd", "2a", 0.2802, 0, 0.1448], ["Pd", "4b", 0.4346, 0.2587, 0.7167], ["Cu", "2a", 0.7792, 0, 0.1353], ["Cu", "2a", 0.7949, 0, 0.6475]], "relaxed_in": "r²SCAN", "before_relaxation": {"source": "a calculated one from the Alexandria database", "space_group": "Cm", "cell": {"a": 11.593, "b": 8.8, "c": 7.85, "beta": 109.57}, "sites": [["Ca", "2a", 0, 0, 0], ["Ca", "2a", 0.004, 0, 0.503], ["Ca", "2a", 0.4905, 0, 0.9917], ["Ca", "2a", 0.4978, 0, 0.5028], ["Ca", "4b", 0.2179, 0.244, 0.8601], ["Ca", "4b", 0.2304, 0.249, 0.3605], ["Pd", "2a", 0.279, 0, 0.6314], ["Pd", "2a", 0.2805, 0, 0.1454], ["Pd", "4b", 0.4357, 0.2582, 0.7176], ["Cu", "2a", 0.7799, 0, 0.1375], ["Cu", "2a", 0.7908, 0, 0.6458]]}}, "notes_on_the_results": {"notes": ["No lower state came from starting with parallel spins."]}, "run_times": {"relaxation_and_ground_state": ["The learned potential PET-MAD, first guess at the structure, which DFT may not use (14 atoms): 14 s on 4 vCPUs (Intel Xeon).", "r²SCAN single point, 2 runs (14 atoms): 65 s (105 k-points, light settings) and 79 s (30 k-points, spin-polarised) on 4 vCPUs (Intel Xeon).", "r²SCAN single point, 3 runs (14 atoms): from 39 s to 44 s (both of those: 105 k-points, spin-polarised, light settings) on 16 vCPUs (Intel Xeon), summing to 2.1 min.", "r²SCAN relaxation (14 atoms, 100 k-points, 4 steps): 32 s on 16 vCPUs (Intel Xeon).", "r²SCAN single point with band energies (14 atoms, 144 k-points, bands at 172 k-points): 71 s on 16 vCPUs (Intel Xeon).", "Together these used 71 vCPU-minutes."]}}